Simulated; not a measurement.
{"material": "Au₂Ga on F-terminated diamond(001)", "family": "contacts to diamond", "design": {"semiconductor": "diamond", "face": "(001)", "contact": "Au2Ga", "termination": "F"}, "name": "Au₂Ga on F-terminated diamond(001)", "semiconductor": "diamond", "semiconductor_face": "(001)", "contact": "Au2Ga", "contact_structure": "relaxed from COD 1510410", "contact_space_group": "Cmc2_1", "spin": "none, so any magnetic order is left out", "terminating_element": "F", "segregated_element": null, "method": "Periodic cells of alternating semiconductor and contact, each with two interfaces and its own orientation of the contact, which takes the strain. The learned potential PET-MAD chose each cell's endings and arrangement. Our DFT code then relaxed all but the semiconductor's middle in r²SCAN (PAW, 480 eV). A barrier joins r²SCAN's Fermi level to the bulk's HSE06 band edges through the electrostatic potential in that middle, with spin–orbit coupling in the valence edge. It and the interface energy are means of the cell's two interfaces. The interface energy is against the bulk semiconductor and the strained contact, whose strain energy is the learned potential's, at the chemical potentials given, which are in the middle of any range that is left free, and against the pure element for any added atoms. That with no reservoir has each cell at the potentials that favour it least, of those that the two crystals allow. A relaxation has settled once its forces are under 0.12 eV/Å and the next step promises under 0.03 eV, or once they are under 0.35 eV/Å and two steps have gained under 0.03 eV.", "check_against_measurements": {"summary": "This method failed its comparison with measurements on such contacts. Against published hole barriers of 38 contacts on bare or terminated diamond, it was 0.62 eV off (root mean square), and 0.31 eV too high on average. The difference between two contacts or terminations was 0.66 eV off, which ties with the 0.67 eV of predicting none. Compounds and interface energies are unchecked. That comparison came before terminated faces were made to keep their order, and a rerun of most of those cases was no better. The calculated gap is 5.30 eV, against a measured 5.47 (as quoted by Baumann and Nemanich, Journal of Applied Physics 83, 2072, 1998). So these values are this method's, and aren't known to be a real contact's.", "properties": {}}, "notes": ["with one cell, the barrier is that of the arrangement found, and another search could give a different one", "the interface energy includes the added atoms' binding, against their own gas or crystal, so it can be negative", "every interface is clean and at 0 K; the search lets the outer 3 to 4 Å of each crystal mix, which for a reactive metal can take up most or all of the contact, as that may be only 11 Å thick", "the search is short and can miss the lowest arrangement, and the barriers have no image lowering or band bending", "the k-mesh is shifted to leave out the zone's centre, so states at a band's very edge aren't sampled; a negative barrier means that the Fermi level lies in the band, and its size is rough", "VASP supplied the band edges' small steps from the k-mesh to the true extrema, and the spin–orbit shift", "each face has one terminating atom for each of its outer atoms, and the search favoured arrangements that keep that layer on it under the contact"], "caution": "Some of these results are doubtful; see the notes after them.", "electron_barrier_eV": 1.52, "hole_barrier_eV": 3.77, "hse06_band_gap_eV": 5.3, "interface_energy_J_per_m2": -3.71, "interface_energy_with_no_reservoir_J_per_m2": -3.64, "values_are": "means over the cells", "cells_without_a_result": 0, "barrier_standard_error_eV": 0.23, "barrier_standard_error_is": "from the 0.23 eV by which such a contact's cells usually scatter", "chemical_potentials_against_the_elements_eV": {"C": 0.0, "Au": -0.1, "Ga": -0.21}, "cells": [{"contact_face": "(010)", "contact_strains_percent": [5.8, 3.7], "area_angstrom2": 50.7, "formula": "C176Au36F16Ga20", "electron_barrier_eV": 1.52, "hole_barrier_eV": 3.77, "interface_energy_J_per_m2": -3.71, "k_mesh": [4, 4, 1], "largest_force_eV_per_angstrom": 0.258, "relaxation_settled": true, "thickest_mixed_layer_angstrom": 0.0, "contact_atoms": 56, "contact_atoms_over_3.6_angstrom_from_the_semiconductors": 56, "structure_from_the_learned_potential": {"lattice_angstrom": [[5.035, 5.035, 0.0], [-5.035, 5.035, 0.0], [-3.554, 0.375, 44.646]], "species": ["Au", "Au", "Ga", "Ga", "Au", "Au", "Au", "Au", "Ga", "Ga", "F", "F", "F", "F", "F", "F", "F", "F", "C", "C", "C", "C", "C", "C", "C", "C", "C", "C", "C", "C", "C", "C", "C", "C", "C", "C", "C", "C", "C", "C", "C", "C", "C", "C", "C", "C", "C", "C", "C", "C", "C", "C", "C", "C", "C", "C", "C", "C", "C", "C", "C", "C", "C", "C", "C", "C", "C", "C", "C", "C", "C", "C", "C", "C", "C", "C", "C", "C", "C", "C", "C", "C", "C", "C", "C", "C", "C", "C", "C", "C", "C", "C", "C", "C", "C", "C", "C", "C", "C", "C", "C", "C", "C", "C", "C", "C", "C", "C", "C", "C", "C", "C", "C", "C", "C", "C", "C", "C", "C", "C", "C", "C", "C", "C", "C", "C", "C", "C", "C", "C", "C", "C", "C", "C", "C", "C", "C", "C", "C", "C", "C", "C", "C", "C", "C", "C", "C", "C", "C", "C", "C", "C", "C", "C", "C", "C", "C", "C", "C", "C", "C", "C", "C", "C", "C", "C", "C", "C", "C", "C", "C", "C", "C", "C", "C", "C", "C", "C", "C", "C", "C", "C", "C", "C", "C", "C", "C", "C", "C", "C", "C", "C", "C", "C", "F", "F", "F", "F", "F", "F", "F", "F", "Ga", "Ga", "Au", "Au", "Au", "Au", "Ga", "Ga", "Au", "Au", "Au", "Au", "Au", "Au", "Ga", "Ga", "Ga", "Ga", "Au", "Au", "Au", "Au", "Au", "Au", "Ga", "Ga", "Au", "Au", "Au", "Au", "Ga", "Ga", "Au", "Au", "Au", "Au", "Au", "Au", "Ga", "Ga", "Ga", "Ga", "Au", "Au", "Au", "Au"], "cartesian_positions_angstrom": [[-1.315, 2.126, -15.458], [0.862, 4.28, -15.428], [-0.137, 8.285, -14.034], [-2.21, 5.258, -13.79], [2.416, 2.75, -13.386], [0.312, 0.718, -13.399], [0.217, 5.858, -13.135], [2.28, 7.871, -13.1], [2.789, 5.303, -13.118], [-0.171, 3.275, -12.93], [-1.271, 3.786, -10.094], [-1.267, 6.296, -10.097], [3.764, 3.786, -10.091], [-3.759, 6.303, -10.084], [1.285, 6.296, -10.088], [3.764, 6.295, -10.089], [1.266, 3.778, -10.099], [-3.757, 3.773, -10.095], [-0.804, 8.814, -8.817], [-0.807, 3.78, -8.81], [-0.804, 6.3, -8.82], [0.812, 1.257, -8.812], [0.814, 6.293, -8.809], [0.814, 8.812, -8.819], [0.809, 3.776, -8.815], [-0.805, 1.26, -8.81], [1.18, 5.033, -8.017], [-1.176, 7.558, -8.018], [3.858, 5.035, -8.015], [-1.177, 2.52, -8.012], [1.177, 7.556, -8.015], [-1.174, 5.041, -8.02], [-3.855, 5.034, -8.012], [1.178, 2.518, -8.014], [-2.52, 2.517, -7.202], [-2.509, 5.031, -7.203], [-2.514, 7.554, -7.203], [2.515, 5.032, -7.205], [5.037, 5.034, -7.028], [0.001, 2.518, -7.027], [-0.0, 7.555, -7.031], [0.003, 5.035, -7.036], [2.516, 6.291, -6.277], [-2.512, 6.292, -6.278], [2.516, 3.774, -6.278], [-2.515, 3.775, -6.273], [0.005, 6.294, -6.176], [-0.0, 1.258, -6.172], [0.004, 3.779, -6.173], [0.0, 8.812, -6.172], [1.276, 6.29, -5.332], [-1.269, 6.297, -5.337], [1.275, 3.775, -5.334], [3.763, 6.295, -5.337], [-1.269, 3.774, -5.336], [-3.762, 3.772, -5.336], [-3.76, 6.293, -5.339], [3.761, 3.779, -5.337], [3.765, 5.037, -4.446], [1.272, 5.034, -4.449], [-3.765, 5.033, -4.447], [1.271, 2.516, -4.446], [-1.272, 5.036, -4.452], [-1.271, 2.517, -4.447], [-1.272, 7.554, -4.449], [1.272, 7.548, -4.45], [0.0, 0.0, -3.561], [0.0, 2.518, -3.561], [-2.518, 2.518, -3.561], [-2.518, 5.036, -3.561], [2.518, 2.518, -3.561], [2.518, 5.036, -3.561], [0.0, 5.036, -3.561], [0.0, 7.553, -3.561], [0.0, 1.259, -2.67], [0.0, 3.777, -2.67], [-2.518, 3.777, -2.67], [-2.518, 6.294, -2.67], [2.518, 3.777, -2.67], [2.518, 6.294, -2.67], [0.0, 6.294, -2.67], [0.0, 8.812, -2.67], [-3.777, 3.777, -1.78], [1.259, 1.259, -1.78], [-1.259, 1.259, -1.78], [-1.259, 3.777, -1.78], [-1.259, 6.294, -1.78], [3.777, 3.777, -1.78], [1.259, 3.777, -1.78], [1.259, 6.294, -1.78], [-3.777, 5.036, -0.89], [1.259, 2.518, -0.89], [-1.259, 2.518, -0.89], [-1.259, 5.036, -0.89], [-1.259, 7.553, -0.89], [3.777, 5.036, -0.89], [1.259, 5.036, -0.89], [1.259, 7.553, -0.89], [-2.518, 2.518, 0.0], [-2.518, 5.036, 0.0], [0.0, 0.0, 0.0], [0.0, 2.518, 0.0], [0.0, 5.036, 0.0], [0.0, 7.553, 0.0], [2.518, 2.518, 0.0], [2.518, 5.036, 0.0], [-2.518, 3.777, 0.89], [-2.518, 6.294, 0.89], [0.0, 1.259, 0.89], [0.0, 3.777, 0.89], [0.0, 6.294, 0.89], [0.0, 8.812, 0.89], [2.518, 3.777, 0.89], [2.518, 6.294, 0.89], [-1.259, 1.259, 1.78], [-1.259, 3.777, 1.78], [-3.777, 3.777, 1.78], [1.259, 1.259, 1.78], [1.259, 3.777, 1.78], [1.259, 6.294, 1.78], [-1.259, 6.294, 1.78], [3.777, 3.777, 1.78], [-1.259, 2.518, 2.67], [-1.259, 5.036, 2.67], [-3.777, 5.036, 2.67], [1.259, 2.518, 2.67], [1.259, 5.036, 2.67], [1.259, 7.553, 2.67], [-1.259, 7.553, 2.67], [3.777, 5.036, 2.67], [0.0, 0.0, 3.561], [0.0, 2.518, 3.561], [-2.518, 2.518, 3.561], [-2.518, 5.036, 3.561], [2.518, 2.518, 3.561], [2.518, 5.036, 3.561], [0.0, 5.036, 3.561], [0.0, 7.553, 3.561], [0.0, 3.778, 4.442], [0.001, 6.296, 4.442], [-0.0, 8.811, 4.443], [-0.004, 1.258, 4.441], [2.518, 6.294, 4.458], [-2.519, 3.778, 4.456], [-2.521, 6.292, 4.456], [2.519, 3.777, 4.455], [-1.245, 6.296, 5.332], [-1.243, 3.778, 5.333], [1.242, 8.81, 5.334], [-1.243, 8.816, 5.336], [1.242, 6.292, 5.337], [1.241, 1.257, 5.334], [1.244, 3.775, 5.336], [-1.246, 1.261, 5.338], [1.244, 7.552, 6.223], [1.243, 5.034, 6.226], [-1.244, 7.556, 6.222], [-1.241, 5.037, 6.221], [-3.795, 5.035, 6.223], [1.244, 2.515, 6.224], [-1.245, 2.52, 6.225], [3.798, 5.038, 6.227], [2.518, 5.038, 7.062], [-2.519, 5.036, 7.057], [2.52, 2.514, 7.058], [2.517, 7.552, 7.063], [5.038, 5.037, 7.169], [-0.0, 7.552, 7.167], [0.002, 2.52, 7.165], [-0.0, 5.035, 7.168], [2.52, 3.774, 7.916], [-2.521, 3.777, 7.916], [2.514, 6.293, 7.919], [-2.515, 6.296, 7.918], [-0.001, 1.263, 8.089], [-0.0, 6.292, 8.095], [0.0, 8.812, 8.092], [-0.0, 3.776, 8.092], [3.698, 3.773, 8.904], [1.337, 3.776, 8.901], [1.341, 6.292, 8.906], [-1.341, 3.778, 8.898], [-3.699, 3.776, 8.906], [3.692, 6.291, 8.899], [-1.343, 6.292, 8.905], [-3.693, 6.293, 8.903], [3.326, 5.034, 9.697], [1.71, 5.034, 9.7], [1.711, 7.557, 9.706], [1.709, 2.514, 9.701], [-1.708, 2.516, 9.696], [-1.709, 5.032, 9.706], [-1.707, 7.549, 9.707], [-3.327, 5.034, 9.707], [3.798, 5.03, 10.97], [1.245, 5.028, 10.977], [-1.23, 2.515, 10.968], [1.239, 2.516, 10.985], [-1.246, 7.552, 10.986], [-1.241, 5.035, 10.978], [-3.806, 5.038, 10.979], [1.244, 7.562, 10.982], [3.714, 6.083, 13.882], [1.71, 3.146, 13.948], [-0.855, 3.632, 14.033], [1.136, 5.713, 14.066], [-3.796, 5.633, 14.293], [-0.783, 8.533, 14.295], [1.745, 8.153, 14.689], [-1.298, 6.056, 14.936], [-0.197, 2.167, 16.39], [2.713, 5.051, 16.36], [-2.885, 5.537, 17.151], [-0.669, 7.759, 17.199], [2.198, 7.685, 17.22], [-0.068, 4.947, 17.21], [4.66, 5.23, 18.048], [1.818, 3.052, 17.822], [-1.882, 4.249, 19.237], [0.622, 6.751, 19.272], [-3.729, 6.173, 19.869], [-1.316, 8.615, 19.929], [3.243, 6.678, 19.828], [0.728, 4.127, 19.92], [1.414, 8.496, 21.278], [-1.104, 5.954, 21.263], [4.605, 5.342, 21.778], [2.047, 2.762, 21.868], [-0.716, 3.031, 22.213], [1.861, 5.553, 22.186], [-0.696, 8.091, 23.338], [-3.218, 5.51, 23.361], [2.034, 7.801, 23.763], [-0.412, 5.32, 23.689], [3.924, 5.959, 24.263], [1.433, 3.445, 24.303], [0.703, 9.154, 25.718], [-1.78, 6.629, 25.629], [1.216, 6.065, 25.694], [-1.24, 3.633, 25.623], [3.14, 4.213, 26.315], [0.634, 1.7, 26.277], [2.131, 7.762, 27.517], [-0.702, 5.537, 27.723], [-0.285, 10.184, 28.337], [-2.602, 7.433, 28.337], [1.856, 5.216, 28.401], [-0.384, 2.986, 28.349]]}, "structure_relaxed_in_r2scan": {"lattice_angstrom": [[5.035, 5.035, 0.0], [-5.035, 5.035, 0.0], [-3.782, 0.497, 44.789]], "species": ["Au", "Au", "Ga", "Ga", "Au", "Au", "Au", "Au", "Ga", "Ga", "F", "F", "F", "F", "F", "F", "F", "F", "C", "C", "C", "C", "C", "C", "C", "C", "C", "C", "C", "C", "C", "C", "C", "C", "C", "C", "C", "C", "C", "C", "C", "C", "C", "C", "C", "C", "C", "C", "C", "C", "C", "C", "C", "C", "C", "C", "C", "C", "C", "C", "C", "C", "C", "C", "C", "C", "C", "C", "C", "C", "C", "C", "C", "C", "C", "C", "C", "C", "C", "C", "C", "C", "C", "C", "C", "C", "C", "C", "C", "C", "C", "C", "C", "C", "C", "C", "C", "C", "C", "C", "C", "C", "C", "C", "C", "C", "C", "C", "C", "C", "C", "C", "C", "C", "C", "C", "C", "C", "C", "C", "C", "C", "C", "C", "C", "C", "C", "C", "C", "C", "C", "C", "C", "C", "C", "C", "C", "C", "C", "C", "C", "C", "C", "C", "C", "C", "C", "C", "C", "C", "C", "C", "C", "C", "C", "C", "C", "C", "C", "C", "C", "C", "C", "C", "C", "C", "C", "C", "C", "C", "C", "C", "C", "C", "C", "C", "C", "C", "C", "C", "C", "C", "C", "C", "C", "C", "C", "C", "C", "C", "C", "C", "C", "C", "F", "F", "F", "F", "F", "F", "F", "F", "Ga", "Ga", "Au", "Au", "Au", "Au", "Ga", "Ga", "Au", "Au", "Au", "Au", "Au", "Au", "Ga", "Ga", "Ga", "Ga", "Au", "Au", "Au", "Au", "Au", "Au", "Ga", "Ga", "Au", "Au", "Au", "Au", "Ga", "Ga", "Au", "Au", "Au", "Au", "Au", "Au", "Ga", "Ga", "Ga", "Ga", "Au", "Au", "Au", "Au"], "cartesian_positions_angstrom": [[-1.143, 2.092, -15.725], [1.032, 4.225, -15.634], [-0.232, 8.327, -14.013], [-2.268, 5.184, -13.927], [2.33, 2.652, -13.536], [0.269, 0.747, -13.54], [0.185, 5.851, -13.456], [2.234, 7.756, -13.458], [2.755, 5.217, -13.505], [-0.253, 3.292, -13.314], [-1.261, 3.771, -10.097], [-1.268, 6.298, -10.096], [3.758, 3.779, -10.106], [-3.776, 6.294, -10.093], [1.266, 6.292, -10.091], [3.768, 6.296, -10.104], [1.266, 3.78, -10.101], [-3.783, 3.777, -10.09], [-0.817, 8.814, -8.837], [-0.808, 3.776, -8.827], [-0.813, 6.294, -8.828], [0.808, 1.259, -8.826], [0.811, 6.293, -8.824], [0.804, 8.812, -8.822], [0.814, 3.779, -8.83], [-0.811, 1.259, -8.834], [1.18, 5.034, -8.02], [-1.178, 7.557, -8.025], [3.855, 5.037, -8.027], [-1.178, 2.516, -8.022], [1.18, 7.553, -8.019], [-1.179, 5.033, -8.023], [-3.857, 5.037, -8.018], [1.182, 2.519, -8.022], [-2.517, 2.517, -7.209], [-2.515, 5.037, -7.208], [-2.514, 7.556, -7.21], [2.517, 5.032, -7.21], [5.031, 5.036, -7.037], [0.001, 2.518, -7.037], [-0.0, 7.554, -7.038], [0.0, 5.035, -7.038], [2.518, 6.293, -6.284], [-2.519, 6.297, -6.284], [2.518, 3.776, -6.282], [-2.518, 3.777, -6.285], [0.001, 6.295, -6.182], [0.0, 1.26, -6.183], [-0.0, 3.776, -6.183], [0.001, 8.812, -6.183], [1.274, 6.295, -5.34], [-1.273, 6.294, -5.341], [1.272, 3.778, -5.341], [3.764, 6.295, -5.341], [-1.273, 3.777, -5.342], [-3.762, 3.775, -5.341], [-3.764, 6.295, -5.34], [3.764, 3.777, -5.341], [3.764, 5.035, -4.449], [1.272, 5.037, -4.451], [-3.764, 5.034, -4.449], [1.271, 2.519, -4.449], [-1.272, 5.036, -4.45], [-1.271, 2.519, -4.451], [-1.272, 7.552, -4.45], [1.272, 7.552, -4.45], [0.0, 0.0, -3.561], [0.0, 2.518, -3.561], [-2.518, 2.518, -3.561], [-2.518, 5.036, -3.561], [2.518, 2.518, -3.561], [2.518, 5.036, -3.561], [0.0, 5.036, -3.561], [0.0, 7.553, -3.561], [0.0, 1.259, -2.67], [0.0, 3.777, -2.67], [-2.518, 3.777, -2.67], [-2.518, 6.294, -2.67], [2.518, 3.777, -2.67], [2.518, 6.294, -2.67], [0.0, 6.294, -2.67], [0.0, 8.812, -2.67], [-3.777, 3.777, -1.78], [1.259, 1.259, -1.78], [-1.259, 1.259, -1.78], [-1.259, 3.777, -1.78], [-1.259, 6.294, -1.78], [3.777, 3.777, -1.78], [1.259, 3.777, -1.78], [1.259, 6.294, -1.78], [-3.777, 5.036, -0.89], [1.259, 2.518, -0.89], [-1.259, 2.518, -0.89], [-1.259, 5.036, -0.89], [-1.259, 7.553, -0.89], [3.777, 5.036, -0.89], [1.259, 5.036, -0.89], [1.259, 7.553, -0.89], [-2.518, 2.518, 0.0], [-2.518, 5.036, 0.0], [0.0, 0.0, 0.0], [0.0, 2.518, 0.0], [0.0, 5.036, 0.0], [0.0, 7.553, 0.0], [2.518, 2.518, 0.0], [2.518, 5.036, 0.0], [-2.518, 3.777, 0.89], [-2.518, 6.294, 0.89], [0.0, 1.259, 0.89], [0.0, 3.777, 0.89], [0.0, 6.294, 0.89], [0.0, 8.812, 0.89], [2.518, 3.777, 0.89], [2.518, 6.294, 0.89], [-1.259, 1.259, 1.78], [-1.259, 3.777, 1.78], [-3.777, 3.777, 1.78], [1.259, 1.259, 1.78], [1.259, 3.777, 1.78], [1.259, 6.294, 1.78], [-1.259, 6.294, 1.78], [3.777, 3.777, 1.78], [-1.259, 2.518, 2.67], [-1.259, 5.036, 2.67], [-3.777, 5.036, 2.67], [1.259, 2.518, 2.67], [1.259, 5.036, 2.67], [1.259, 7.553, 2.67], [-1.259, 7.553, 2.67], [3.777, 5.036, 2.67], [0.0, 0.0, 3.561], [0.0, 2.518, 3.561], [-2.518, 2.518, 3.561], [-2.518, 5.036, 3.561], [2.518, 2.518, 3.561], [2.518, 5.036, 3.561], [0.0, 5.036, 3.561], [0.0, 7.553, 3.561], [0.0, 3.778, 4.445], [0.0, 6.294, 4.445], [0.0, 8.812, 4.444], [0.0, 1.259, 4.444], [2.518, 6.294, 4.456], [-2.518, 3.777, 4.456], [-2.519, 6.294, 4.456], [2.517, 3.776, 4.456], [-1.244, 6.295, 5.339], [-1.245, 3.776, 5.34], [1.245, 8.811, 5.339], [-1.244, 8.812, 5.339], [1.245, 6.294, 5.339], [1.244, 1.259, 5.341], [1.244, 3.777, 5.34], [-1.244, 1.259, 5.34], [1.245, 7.552, 6.23], [1.244, 5.035, 6.23], [-1.245, 7.554, 6.229], [-1.244, 5.036, 6.228], [-3.791, 5.035, 6.229], [1.244, 2.518, 6.231], [-1.244, 2.517, 6.231], [3.793, 5.036, 6.23], [2.518, 5.035, 7.069], [-2.517, 5.034, 7.07], [2.518, 2.518, 7.07], [2.518, 7.554, 7.07], [5.037, 5.037, 7.173], [0.0, 7.552, 7.172], [0.0, 2.518, 7.174], [-0.002, 5.034, 7.172], [2.516, 3.777, 7.924], [-2.517, 3.777, 7.925], [2.516, 6.293, 7.924], [-2.518, 6.294, 7.925], [0.0, 1.26, 8.098], [0.002, 6.292, 8.097], [0.001, 8.812, 8.096], [0.002, 3.777, 8.098], [3.696, 3.773, 8.908], [1.34, 3.774, 8.912], [1.339, 6.297, 8.912], [-1.337, 3.778, 8.908], [-3.696, 3.778, 8.91], [3.695, 6.298, 8.908], [-1.337, 6.292, 8.909], [-3.696, 6.293, 8.911], [3.324, 5.035, 9.706], [1.704, 5.036, 9.715], [1.706, 7.556, 9.722], [1.705, 2.514, 9.72], [-1.708, 2.52, 9.715], [-1.707, 5.036, 9.718], [-1.709, 7.55, 9.716], [-3.328, 5.035, 9.719], [3.778, 5.034, 10.975], [1.246, 5.035, 10.984], [-1.251, 2.521, 10.982], [1.248, 2.514, 10.988], [-1.257, 7.549, 10.984], [-1.253, 5.036, 10.986], [-3.785, 5.036, 10.986], [1.251, 7.555, 10.989], [3.599, 6.326, 14.167], [1.687, 3.327, 14.336], [-0.852, 3.836, 14.305], [1.039, 5.902, 14.304], [-3.93, 5.816, 14.388], [-0.783, 8.773, 14.388], [1.719, 8.355, 14.785], [-1.436, 6.301, 14.873], [-0.243, 2.184, 16.581], [2.667, 5.046, 16.476], [-2.814, 5.559, 17.134], [-0.702, 7.694, 17.223], [2.14, 7.706, 17.32], [-0.023, 4.912, 17.385], [4.705, 5.121, 18.073], [1.841, 3.056, 17.966], [-1.852, 4.205, 19.25], [0.601, 6.71, 19.343], [-3.728, 6.221, 19.784], [-1.402, 8.664, 20.012], [3.259, 6.592, 19.81], [0.679, 4.113, 20.101], [1.468, 8.445, 21.124], [-1.163, 5.991, 21.2], [4.94, 5.392, 21.858], [1.926, 2.48, 22.064], [-0.724, 2.868, 22.386], [2.337, 5.144, 22.236], [-0.525, 8.089, 23.227], [-2.839, 5.039, 23.407], [1.978, 7.464, 23.766], [-0.171, 5.449, 23.577], [3.96, 5.915, 24.498], [1.339, 3.502, 24.429], [0.746, 9.159, 25.834], [-1.797, 6.718, 25.518], [1.126, 6.078, 25.845], [-1.334, 3.751, 25.626], [3.13, 4.211, 26.374], [0.633, 1.749, 26.3], [2.213, 7.712, 27.571], [-0.755, 5.546, 27.663], [-0.379, 10.281, 28.322], [-2.609, 7.408, 28.231], [1.774, 5.16, 28.503], [-0.357, 3.055, 28.415]]}}], "notes_on_the_results": {"notes": ["the search could add or remove atoms at the chemical potentials given, as if from a reservoir, and the interface energy includes what that gained; had the two crystals been their only source, with pure elements left over, the same cells would give −3.64 J/m², or less if those elements reacted in turn", "the learned potential has this contact's own cell up to 4% from r²SCAN's, so its choice of cells, and the strain energy that the interface energy rests on, are less sure"]}, "run_times": ["structure search with the learned potential PET-MAD (248 atoms): 2,073 s on 16 vCPUs (AMD EPYC).", "r²SCAN relaxation in our DFT code (248 atoms): 506 s on 16 vCPUs (AMD EPYC).", "r²SCAN single point in our DFT code (248 atoms): 1,897 s on 16 vCPUs (Intel Xeon)."]}